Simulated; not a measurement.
{"formula": "NpBr3", "space_group": "Cmcm", "property": "altermagnetism and spin splitting", "method": {"name": "r²SCAN+rVV10", "program": "dft", "known_error": "Its classing of a given order agreed with a second analysis for all 137 antiferromagnets in our tests, so it is as sure as the calculated order and structure."}, "notes": ["The values leave out spin–orbit coupling.", "The remaining notes are on the crystal's structure and ground state.", "A partly filled 5f shell has several states in r²SCAN, and a calculation can end in one that is up to 0.1 eV per atom above the lowest, with another gap and another ranking of the magnetic orders.", "The moments on neptunium are the spins alone, without the orbital moment, which opposes the spin and is usually as large or larger. The real moments on neptunium, and their order, may be quite different, or they may vanish.", "r²SCAN puts the filled 5f levels of neptunium too high and the empty ones too low, so the real gap may be much wider than r²SCAN's, as it was by 1.5 to 2 eV in our tests of three dioxides.", "With spin–orbit coupling a gap in r²SCAN+rVV10 is usually too narrow, so it needn't be nearer the real one than the gap without.", "r²SCAN+rVV10 can choose the wrong magnetic order, or give one to a crystal that really has none."], "caution": "The crystal's structure or ground state is in some doubt; see the notes after the results.", "structure": {"cell": {"a": 4.128, "b": 12.625, "c": 9.15}, "sites": [["Np", "4c", 0, 0.2415, 0.25], ["Br", "4c", 0, 0.5786, 0.25], ["Br", "8f", 0, 0.1449, 0.565]], "relaxed_in": "r²SCAN+rVV10", "starting_structure": "a calculated one from the Materials Project"}, "values": {"is_altermagnet": false, "largest_spin_moment_within_a_sphere_μB": 3.77}, "ground_state": {"method": "r²SCAN+rVV10", "program": "dft", "energy_above_hull_meV_per_atom": 8, "magnetic_order": "antiferromagnetic"}, "notes_on_the_results": {"notes": ["In the calculated order, spins are parallel out to 4.13 Å, and opposed in half of the Np–Np pairs at 5.02 Å and in none at 6.64 Å. The real crystal's pattern can be another.", "It isn't an altermagnet, since a translation takes one spin's atoms to the other's, which makes the two spins' bands the same at every k-point. None of the orders that were searched is one.", "The remaining notes are on the crystal's structure and ground state.", "The crystal lies 8 meV per atom above another structure of this formula, a measured one (COD 1536873) in space group P6_3/m.", "In its magnetic order, a distortion shifts atoms by up to 0.02 Å, which is averaged out in the structure that is given."]}}